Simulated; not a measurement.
{"formula": "C12H28N2O4Pd", "space_group": "P-1", "property": "spin–orbit splittings at the band edges", "method": {"name": "r²SCAN with spin–orbit coupling", "program": "dft", "known_error": "In our tests on 11 semiconductors with no atom heavier than tellurium, r²SCAN's split-off energies were typically 5% under the measured ones (in Carrier and Wei, arXiv:cond-mat/0403409), while its gaps are usually too narrow, and its spin splittings have had only one test against measurement (Sakano et al., arXiv:1205.3005)."}, "notes": ["The bands, and so the gap, were made self-consistent with spin–orbit coupling, with no atom moved.", "The crystal has an inversion, which with time reversal keeps every level twofold, so no band's spins are split.", "Coordinates of k are in the reciprocal axes of the conventional cell.", "The remaining notes are on the crystal's structure and ground state.", "In a crystal of molecules, the gap in r²SCAN+rVV10 was typically 35 to 45% narrower than by G₀W₀ in our tests."], "structure": {"cell": {"a": 6.75, "b": 7.956, "c": 8.272, "alpha": 65.97, "beta": 84.53, "gamma": 80.13}, "sites": [["N", "2i", 0.0754, 0.2669, 0.8866], ["H", "2i", 0.036, 0.5173, 0.6661], ["H", "2i", 0.0513, 0.3145, 0.6223], ["H", "2i", 0.0107, 0.3225, 0.9754], ["H", "2i", 0.1449, 0.8676, 0.4684], ["H", "2i", 0.2974, 0.0184, 0.4884], ["H", "2i", 0.3268, 0.4055, 0.8071], ["H", "2i", 0.2894, 0.7364, 0.2391], ["H", "2i", 0.3034, 0.543, 0.1826], ["H", "2i", 0.3014, 0.51, 0.4081], ["H", "2i", 0.3141, 0.2699, 0.1349], ["H", "2i", 0.3609, 0.1802, 0.804], ["H", "2i", 0.3415, 0.0429, 0.1398], ["H", "2i", 0.3859, 0.775, 0.5574], ["H", "2i", 0.5413, 0.1761, 0.0568], ["Pd", "1a", 0, 0, 0], ["C", "2i", 0.0125, 0.6196, 0.2879], ["C", "2i", 0.1641, 0.8393, 0.7345], ["C", "2i", 0.2399, 0.6011, 0.2786], ["C", "2i", 0.2552, 0.8795, 0.5505], ["C", "2i", 0.2953, 0.2627, 0.8792], ["C", "2i", 0.3782, 0.1831, 0.0635], ["O", "2i", 0.1378, 0.6784, 0.8329], ["O", "2i", 0.1191, 0.9838, 0.772]], "relaxed_in": "r²SCAN+rVV10", "starting_structure": "a measured one from the Crystallography Open Database"}, "values": {"r²SCAN_gap_without_the_coupling_eV": 3.21, "r²SCAN_gap_with_the_coupling_eV": 3.14, "valence_top_at": "zone-boundary point k = (0.5, 0.5, 0)", "conduction_bottom_at": "zone-boundary point k = (0, 0, 0.5)", "valence_spin_splitting_meV": 0, "valence_spin_splitting_coefficient_α_eV_Å": 0, "conduction_spin_splitting_meV": 0, "conduction_spin_splitting_coefficient_α_eV_Å": 0}, "ground_state": {"method": "r²SCAN+rVV10", "program": "dft", "energy_above_hull_meV_per_atom": 95, "magnetic_order": "none"}, "notes_on_the_results": {"notes": ["Without the coupling, neither edge is a threefold level that lies clear of the other bands, so no split-off energy is given.", "The remaining notes are on the crystal's structure and ground state.", "Its volume ends 10% smaller than in the measured structure from which it began. The calculation leaves out thermal and zero-point expansion."]}, "run_times": {"this_property": ["r²SCAN single point, 2 runs (47 atoms): 7 s (30 k-points) and 11 s (120 k-points) on 16 vCPUs (AMD EPYC).", "r²SCAN single point with band energies, 2 runs (47 atoms, 30 k-points): 12 s (bands at 114 k-points) and 15 s (bands at 67 k-points) on 16 vCPUs (AMD EPYC).", "r²SCAN+SOC single point with band energies (47 atoms, 30 k-points, with a search for the band edges over many further k-points): 17 s on 16 vCPUs (AMD EPYC).", "Together these used 17 vCPU-minutes."]}}